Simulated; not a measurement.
{"formula": "MnFe3", "space_group": "P4/mmm", "property": "altermagnetism and spin splitting", "method": {"name": "r²SCAN", "program": "dft", "known_error": "Its classing of a given order agreed with a second analysis for all 137 antiferromagnets in our tests, so it is as sure as the calculated order and structure."}, "notes": ["These values belong to the calculated collinear order, which may well not be the real one, and another order would have others.", "The remaining notes are on the crystal's structure and ground state.", "r²SCAN puts the magnetic metals Cr, Fe and Co too low in energy beside many of their compounds, so one that has been made can seem unstable, most of all where that element is among its competing phases.", "r²SCAN can give a metal moments that are too large, or that the real one lacks, and can choose the wrong order."], "caution": "The crystal's structure or ground state is in some doubt; see the notes after the results.", "structure": {"cell": {"a": 2.881, "c": 5.852}, "sites": [["Mn", "1a", 0, 0, 0], ["Fe", "1b", 0, 0, 0.5], ["Fe", "2h", 0.5, 0.5, 0.2597]], "relaxed_in": "r²SCAN", "starting_structure": "a calculated one from the Materials Project"}, "values": {"is_altermagnet": false, "largest_spin_moment_within_a_sphere_μB": 3.18}, "ground_state": {"method": "r²SCAN", "program": "dft", "energy_above_hull_meV_per_atom": 79, "magnetic_order": "antiferromagnetic"}, "notes_on_the_results": {"notes": ["In the calculated order, spins are parallel out to 2.48 Å, and opposed in half of the Fe2–Mn pairs at 2.54 Å and in none of the Fe2–Fe2 pairs at 2.81 Å. An element's sites are numbered as they come in the structure. The real crystal's pattern can be another.", "It isn't an altermagnet, since a translation takes one spin's atoms to the other's, which makes the two spins' bands the same at every k-point. None of the orders that were searched is one.", "The remaining notes are on the crystal's structure and ground state.", "In its magnetic order, a distortion shifts atoms by up to 0.02 Å, which is averaged out in the structure that is given."]}}